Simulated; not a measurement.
{"formula": "C3H9Cl4SSb", "space_group": "C2/c", "property": "band gap under pressure", "method": {"name": "r²SCAN+rVV10, from cells of slightly less and more volume with the shape and atoms relaxed, at 0 K", "program": "dft", "known_error": "In our tests of r²SCAN on nine mostly stiff crystals without moments, the gap's dE/d ln V was on average 1.0 eV from the measured one and its dE/dP 7 meV per GPa, though a soft crystal's error per GPa can be many times that."}, "notes": ["Its molecules, chains or layers are only weakly bound to one another, so the modulus, and any slope per GPa, is rough.", "The slopes leave out spin–orbit coupling, which can change them.", "The remaining notes are on the crystal's structure and ground state.", "The gap in r²SCAN+rVV10 is typically 20 to 30% too narrow, by our tests.", "With spin–orbit coupling a gap in r²SCAN+rVV10 is usually too narrow, so it needn't be nearer the real one than the gap without."], "caution": "The crystal's structure or ground state is in some doubt; see the notes after the results.", "structure": {"cell": {"a": 12.961, "b": 13.059, "c": 12.114, "beta": 91.28}, "sites": [["Sb", "8f", 0.0419, 0.2142, 0.9286], ["C", "8f", 0.1594, 0.4313, 0.2064], ["C", "8f", 0.1833, 0.0684, 0.2383], ["C", "8f", 0.2341, 0.4383, 0.5473], ["H", "8f", 0.1082, 0.4948, 0.2245], ["H", "8f", 0.1184, 0.1115, 0.2701], ["H", "8f", 0.1269, 0.3822, 0.1419], ["H", "8f", 0.1576, 0.0236, 0.1668], ["H", "8f", 0.1776, 0.3861, 0.2798], ["H", "8f", 0.1783, 0.3839, 0.5787], ["H", "8f", 0.1983, 0.488, 0.4851], ["H", "8f", 0.1982, 0.0998, 0.4849], ["H", "8f", 0.2475, 0.1186, 0.2189], ["S", "8f", 0.2216, 0.0205, 0.8438], ["Cl", "4a", 0, 0, 0], ["Cl", "4c", 0.25, 0.25, 0], ["Cl", "8f", 0.0356, 0.2514, 0.3968], ["Cl", "8f", 0.045, 0.3982, 0.8945], ["Cl", "8f", 0.1292, 0.2051, 0.6755]], "relaxed_in": "r²SCAN+rVV10", "starting_structure": "a measured one from the Crystallography Open Database"}, "values": {"gap_slope_with_pressure_meV_per_GPa": -128, "gap_slope_with_log_volume_eV": 1.8, "least_direct_gap_slope_with_log_volume_eV": 1.75, "hydrostatic_bulk_modulus_GPa": 14.1}, "ground_state": {"method": "r²SCAN+rVV10", "program": "dft", "energy_above_hull_meV_per_atom": 0, "band_gap_eV": 3.26, "band_gap_with_spin_orbit_eV": 3.11, "magnetic_order": "none"}, "notes_on_the_results": {"notes": ["With 2% less and more volume (steps of 0.02 in ln V), and the shape and atoms relaxed, the pressure changes by +0.30 and −0.26 GPa, which is a bulk modulus of 14.1 GPa. Each 1% of volume changes a by 0.30%, b by 0.24% and c by 0.46%, and the angles too.", "The r²SCAN+rVV10 gap changes by −37 meV when squeezed and by +35 meV when stretched, so dE/d ln V is 1.80 eV and dE/dP is −128.2 meV per GPa.", "The least direct gap changes by −36 meV when squeezed and by +34 meV when stretched, so its dE/d ln V is 1.75 eV and its dE/dP is −124.5 meV per GPa.", "The remaining notes are on the crystal's structure and ground state.", "The ground state's band edges weren't searched for again with spin–orbit coupling, so its gap with that may be too wide."]}, "run_times": {"this_property": ["r²SCAN+rVV10 relaxation in a fixed cell, 9 runs (72 atoms, 36 k-points): from 16 s (1 step) to 2.6 min (8 steps) on 16 vCPUs, summing to 8.4 min.", "r²SCAN+rVV10 single point with band energies, 3 runs (72 atoms, bands at 36 k-points): from 23 s to 31 s (both of those: 12 k-points) on 16 vCPUs, summing to 77 s.", "Together these used 2.6 vCPU-hours."]}}